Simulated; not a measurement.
{"formula": "Fr2TlZrOF5", "space_group": "I4mm", "property": "electric field gradients and quadrupole couplings", "method": {"name": "r²SCAN", "program": "dft", "known_error": "In our tests on 74 crystals, 83 quadrupole couplings of various elements lay typically 10% from the measured ones, and within 25% four times in five, though small ones can be far off."}, "notes": ["The gradients are for atoms at rest. Vzz is the tensor's principal value of largest size. A coupling is the size of eQVzz/h, for the isotope's tabulated quadrupole moment Q (Stone, IAEA, INDC(NDS)-0833, 2021). A site's number counts its element's sites in the structure's order.", "Spin–orbit coupling is left out, which can move the gradients at and beside Tl. In our tests it moved some heavy elements' by next to nothing, and Bi's in Bi₂Se₃ by over half.", "We haven't compared a gradient at Fr and Tl with measurement, so the known error doesn't cover it.", "The remaining notes are on the crystal's structure and ground state.", "Nearly all the compounds of Fr from which the hull is built are copies of like elements' compounds, so a missing competing phase is likelier than usual.", "The gap of a halide in r²SCAN is typically 25 to 35% too narrow, by our tests.", "With spin–orbit coupling a gap in r²SCAN is usually too narrow, so it needn't be nearer the real one than the gap without."], "values": {"sites": {"Fr": {"Vzz_1e21_V_per_m2": 8.8, "asymmetry": 0.48}, "Tl": {"Vzz_1e21_V_per_m2": -23.6, "asymmetry": 0.0}, "Zr": {"Vzz_1e21_V_per_m2": -11.9, "asymmetry": 0.0, "isotope": "91Zr", "quadrupole_coupling_size_MHz": 50.7, "highest_NQR_line_MHz": 15.2}, "O": {"Vzz_1e21_V_per_m2": -2.32, "asymmetry": 0.0, "Vzz_axis": "along c (towards a neighbouring Zr)", "isotope": "17O", "quadrupole_coupling_size_MHz": 1.44, "highest_NQR_line_MHz": 0.431}, "F1": {"Vzz_1e21_V_per_m2": 1.31, "asymmetry": 0.0}, "F2": {"Vzz_1e21_V_per_m2": 2.94, "asymmetry": 0.77}}}, "structure": {"cell": {"a": 6.786, "c": 9.494}, "sites": [["Fr", "4b", 0, 0.5, 0], ["Tl", "2a", 0, 0, 0.23], ["Zr", "2a", 0, 0, 0.7671], ["O", "2a", 0, 0, 0.9666], ["F", "2a", 0, 0, 0.5411], ["F", "8c", 0.2141, 0.2141, 0.7444]], "relaxed_in": "r²SCAN", "starting_structure": "a guess, made by putting other elements into another crystal's structure, with its cell estimated from like compounds, by learned potentials and a fit to DFT's volumes"}, "ground_state": {"method": "r²SCAN", "program": "dft", "energy_above_hull_meV_per_atom": 16, "magnetic_order": "none"}, "notes_on_the_results": {"notes": ["By Löwdin's projections, O's p orbital along the axis of Vzz holds 1.64 electrons, and the two across it 1.68 each on average. These counts move charge from anions to cations, so they compare only between sites with like neighbours, and to about 0.03 electron. In our tests an imbalance of under 0.2 electron followed the gradient poorly."]}, "run_times": {"this_property": ["r²SCAN single point with electric field gradients (10 atoms, 192 k-points): 39 s on 4 vCPUs (Intel Xeon).", "r²SCAN single point (10 atoms, 192 k-points): 56 s on 4 vCPUs (Intel Xeon).", "Together these used 6.3 vCPU-minutes."]}}